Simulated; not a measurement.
{"material": "amorphous SiO₂/largely crystalline HfO₂ with an oxide layer of 75% Al and 25% Pb", "family": "dipole layers between amorphous silica and largely crystalline hafnia", "design": {"dopant": "Pb", "codopant": "Al", "share": 75}, "added_cations_1e14_per_cm2": {"Al": 5.44, "Pb": 1.81}, "method": "Learned potentials made this structure. NEP89 quenched the two films, and PET-MAD relaxed them, and then, with every mass set to 25 u, melted the middle of the stack at 5000 K, held it at 3200 K for 4.5 ps, cooled it to 1400 K in 9 ps and then to 100 K, and relaxed it. r²SCAN at 500 eV (PAW, Γ point, dipole correction) then relaxed it for up to 12 steps, towards 0.12 eV/Å. Atoms tagged 0 stayed where the potentials put them, and those tagged 2 moved as one body. The undoped stacks' and crystalline oxides' values were calculated beforehand in the DFT code, with the same PAW files. A threshold shift is the vacuum step of a blank, which is the same stack with a layer of HfO₂, less this stack's.", "check_against_measurements": "This method missed its check: for six elements, differences between mean shifts were 0.32 V off, where 0.25 was allowed and predicting no change gives 0.44. That supports a large change's direction, and not its size. The other quantities are unchecked. Measured with Al alone, in other stacks: +40 mV for each 10¹⁴/cm² (Suarez-Segovia et al., IEEE Electron Device Letters), and +0.12 V for 0.56 nm of its oxide (Zheng et al., IEEE Transactions on Electron Devices, 2022). No measured shift was compared for Pb.", "limits": "There is no silicon channel, gate metal or fixed charge, and the layer was put at the interface by hand. The potentials have no explicit long-range electrostatics. PET-MAD's energies favour large dipoles more than r²SCAN's do, so it probably exaggerates differences between layers. The slab's free faces can set its gap. The melt's height is fixed by an assumed volume for each oxide, which the added thickness mostly repeats.", "note": "This is one small glass. Its step scatters from glass to glass by 0.6 to 1.2 V, depending on the layer, so only the mean of many is a prediction. A state's shares are as the DFT code divides it among the atoms, and another division would give other shares.", "zero_of_the_shifts": "The blank only adds HfO₂ to HfO₂, which should shift nothing, yet its vacuum step lies 0.26 ± 0.05 V from that of the stack with no layer, for an unknown cause. So the zero of these shifts is unsure by about that much, and those from the blank were mostly more negative than the measured ones. This layer's mean shift is negative from the blank and positive from the stack with no layer, so the calculation doesn't show which way it moves a threshold.", "threshold_shift_of_all_cells_V": {"mean": -0.208, "standard_error": 0.081, "cells": 128, "mean_from_the_stack_with_no_layer": 0.057}, "r2SCAN": {"vacuum_step_hafnia_less_silica_eV": -0.748, "slab_gap_eV": 3.894, "highest_filled_state_shares": {"Si": 0.0, "O": 0.96, "Hf": 0.04, "Al": 0.0, "Pb": 0.0}, "lowest_empty_state_shares": {"Si": 0.03, "O": 0.44, "Hf": 0.25, "Al": 0.02, "Pb": 0.26}, "threshold_shift_V": -0.644, "largest_force_left_eV_per_angstrom": 0.042, "dopants": {"Al": {"effective_coordination_number": 4.22, "oxygen_bond_angstrom": 1.797, "share_of_its_oxygens_on_Si": 0.43, "share_of_its_oxygens_on_Hf": 0.67}, "Pb": {"effective_coordination_number": 4.6, "oxygen_bond_angstrom": 2.463, "share_of_its_oxygens_on_Si": 0.33, "share_of_its_oxygens_on_Hf": 0.83}}, "Si_O_Si_bridges": 40, "oxygens_on_one_Si": 16, "O_O_bonds": 0}, "structure_from_the_learned_potentials": {"cell_angstrom": [10.5, 10.5, 29.0], "elements": "Si O O O O O O O O O Si Si O Si O O O O O Si O O Si Si Si O O Si O O O O O Si Si Si Si O O O Si O Si O O Si O Si O O O O O O O Si Si O O Si O Si Si O O Si O O O O O Si Hf Hf O Hf Hf O O O Hf O Hf O O O O O O O O O O O Hf Hf O O O O O O O O O O O Hf O O O Hf O Hf Hf O Hf O O Hf O Hf Hf O O Hf O O Hf O O Hf Hf O Hf O O O Hf O Hf O O Hf Al O Al Pb O Al O O O Al O O Pb Al Al O O O O", "tags": "0100100000001111101000011001101000111101010101101010101100100110000111101112121222122222222111221122211212211212121112121222111221112121111212211111111111111111111", "positions_angstrom": [[1.001, 0.464, 6.384], [0.526, 9.355, 10.336], [0.733, 9.462, 5.758], [10.414, 1.648, 6.043], [2.48, 8.873, 12.105], [9.079, 9.995, 8.722], [3.467, 5.588, 7.596], [7.79, 6.24, 5.396], [2.524, 7.428, 5.771], [0.857, 7.606, 7.709], [3.625, 1.691, 6.848], [9.263, 5.832, 5.979], [9.528, 1.922, 12.68], [3.989, 9.18, 11.728], [6.889, 1.262, 12.52], [6.764, 3.862, 11.914], [7.243, 6.539, 11.834], [1.061, 4.887, 7.946], [3.129, 6.012, 14.432], [0.24, 6.236, 8.339], [2.949, 3.075, 7.335], [9.174, 3.035, 8.076], [0.988, 7.881, 6.107], [7.79, 5.045, 11.414], [2.106, 4.24, 11.292], [4.939, 6.402, 5.448], [7.831, 2.153, 6.018], [0.178, 1.88, 11.501], [10.455, 6.445, 9.923], [4.55, 7.909, 7.528], [5.248, 1.855, 10.49], [6.599, 3.22, 8.076], [0.977, 0.293, 7.99], [2.572, 4.368, 8.209], [6.627, 2.298, 11.332], [0.041, 10.424, 9.27], [10.498, 6.221, 11.532], [7.293, 8.918, 10.574], [10.41, 6.859, 5.386], [5.047, 7.957, 11.918], [3.802, 6.824, 6.563], [7.82, 2.276, 10.226], [9.294, 2.764, 6.452], [7.939, 4.821, 9.806], [5.089, 1.95, 6.18], [6.356, 7.644, 11.047], [2.81, 4.229, 9.821], [7.906, 3.385, 9.053], [1.261, 0.935, 12.305], [3.947, 0.714, 8.081], [4.691, 10.111, 12.897], [9.305, 6.053, 7.603], [10.291, 1.302, 10.08], [6.349, 5.993, 7.558], [0.786, 3.322, 11.197], [4.518, 0.342, 16.996], [7.565, 9.588, 9.052], [6.233, 4.165, 5.621], [1.498, 5.666, 11.792], [6.339, 5.727, 5.951], [6.504, 0.295, 8.826], [4.976, 0.608, 9.394], [3.902, 7.095, 15.322], [2.498, 0.951, 5.936], [7.126, 8.416, 8.033], [6.422, 2.822, 6.489], [9.533, 4.225, 5.727], [9.316, 5.172, 12.004], [5.688, 6.948, 9.773], [1.283, 2.767, 14.921], [4.294, 9.917, 10.295], [5.906, 7.376, 8.263], [1.922, 0.015, 19.299], [1.346, 9.422, 16.238], [10.294, 7.562, 12.482], [8.879, 7.073, 23.185], [6.741, 6.124, 16.94], [1.875, 8.328, 21.6], [0.37, 0.885, 16.512], [1.878, 0.353, 21.795], [3.628, 9.74, 22.084], [5.377, 8.328, 21.602], [0.287, 1.136, 14.236], [0.131, 5.924, 23.608], [3.628, 3.117, 23.556], [8.878, 5.601, 21.799], [0.128, 8.363, 23.557], [5.376, 3.077, 21.599], [7.124, 3.116, 23.555], [7.127, 8.366, 23.56], [3.629, 0.677, 23.609], [6.777, 7.421, 18.387], [6.744, 1.545, 19.756], [2.885, 0.203, 17.125], [3.628, 4.488, 22.084], [0.128, 9.738, 22.087], [4.516, 6.427, 16.691], [4.211, 7.17, 19.427], [0.128, 3.115, 23.553], [7.127, 0.676, 23.614], [1.878, 3.078, 21.599], [3.688, 9.883, 19.962], [0.001, 10.335, 19.947], [3.628, 5.926, 23.611], [1.832, 5.693, 18.4], [8.877, 8.328, 21.602], [5.38, 0.352, 21.795], [2.908, 7.163, 18.051], [7.38, 9.49, 13.948], [5.377, 5.602, 21.796], [4.924, 1.83, 17.582], [7.127, 9.738, 22.089], [8.649, 10.07, 17.812], [1.879, 7.073, 23.182], [8.456, 0.63, 19.545], [1.553, 8.769, 18.241], [8.883, 8.079, 14.202], [8.877, 0.352, 21.8], [7.312, 9.493, 20.0], [5.378, 1.823, 23.183], [1.838, 1.915, 18.685], [8.878, 1.824, 23.184], [5.377, 7.073, 23.185], [7.126, 5.927, 23.609], [3.772, 3.996, 19.85], [5.451, 8.676, 19.458], [4.984, 0.262, 15.418], [0.128, 0.676, 23.61], [1.879, 1.825, 23.182], [0.031, 4.429, 20.01], [4.681, 3.482, 14.941], [1.833, 3.904, 19.249], [7.126, 4.489, 22.084], [0.313, 3.604, 17.632], [0.129, 4.489, 22.083], [2.862, 3.542, 16.753], [7.256, 4.272, 19.88], [10.144, 8.588, 15.584], [9.092, 3.988, 18.679], [1.88, 5.603, 21.792], [2.898, 4.095, 14.495], [3.624, 8.367, 23.554], [8.877, 3.078, 21.6], [5.68, 3.16, 19.46], [9.071, 0.886, 16.748], [3.032, 3.746, 12.517], [8.254, 0.54, 13.329], [8.967, 7.926, 19.044], [1.802, 10.327, 14.537], [5.636, 9.525, 14.299], [8.492, 5.44, 17.566], [5.838, 4.257, 17.556], [9.783, 9.907, 13.147], [1.388, 2.448, 16.862], [5.024, 7.98, 14.677], [7.707, 6.925, 15.307], [3.552, 1.262, 13.643], [4.628, 3.338, 16.681], [0.732, 9.252, 12.053], [2.676, 7.939, 16.028], [8.698, 2.09, 18.019], [5.202, 9.604, 17.726], [8.801, 1.069, 15.011]]}, "structure_after_r2SCAN": {"cell_angstrom": [10.5, 10.5, 29.0], "elements": "Si O O O O O O O O O Si Si O Si O O O O O Si O O Si Si Si O O Si O O O O O Si Si Si Si O O O Si O Si O O Si O Si O O O O O O O Si Si O O Si O Si Si O O Si O O O O O Si Hf Hf O Hf Hf O O O Hf O Hf O O O O O O O O O O O Hf Hf O O O O O O O O O O O Hf O O O Hf O Hf Hf O Hf O O Hf O Hf Hf O O Hf O O Hf O O Hf Hf O Hf O O O Hf O Hf O O Hf Al O Al Pb O Al O O O Al O O Pb Al Al O O O O", "tags": "0100100000001111101000011001101000111101010101101010101100100110000111101112121222122222222111221122211212211212121112121222111221112121111212211111111111111111111", "positions_angstrom": [[1.001, 0.464, 6.384], [0.598, 9.347, 10.281], [0.733, 9.462, 5.758], [10.414, 1.648, 6.043], [2.574, 8.968, 12.132], [9.079, 9.995, 8.722], [3.467, 5.588, 7.596], [7.79, 6.24, 5.396], [2.524, 7.428, 5.771], [0.857, 7.606, 7.709], [3.625, 1.691, 6.848], [9.263, 5.832, 5.979], [9.801, 2.076, 12.614], [4.09, 9.203, 11.729], [7.143, 1.299, 12.56], [6.847, 3.838, 11.919], [7.243, 6.509, 11.806], [1.061, 4.887, 7.946], [3.654, 6.25, 14.363], [0.24, 6.236, 8.339], [2.949, 3.075, 7.335], [9.174, 3.035, 8.076], [0.988, 7.881, 6.107], [7.837, 5.046, 11.418], [2.226, 4.394, 11.252], [4.939, 6.402, 5.448], [7.831, 2.153, 6.018], [0.411, 2.058, 11.407], [10.443, 6.469, 9.912], [4.55, 7.909, 7.528], [5.324, 1.8, 10.57], [6.599, 3.22, 8.076], [0.977, 0.293, 7.99], [2.572, 4.368, 8.209], [6.744, 2.273, 11.352], [0.052, 10.434, 9.267], [10.534, 6.242, 11.512], [7.281, 8.907, 10.567], [10.41, 6.859, 5.386], [5.027, 7.897, 11.879], [3.802, 6.824, 6.563], [7.876, 2.248, 10.197], [9.294, 2.764, 6.452], [7.97, 4.81, 9.811], [5.089, 1.95, 6.18], [6.359, 7.614, 11.036], [2.942, 4.324, 9.791], [7.906, 3.385, 9.053], [1.651, 1.376, 12.218], [3.947, 0.714, 8.081], [4.928, 10.143, 12.781], [9.305, 6.053, 7.603], [10.412, 1.314, 10.098], [6.349, 5.993, 7.558], [0.874, 3.53, 10.994], [5.07, 0.595, 16.803], [7.565, 9.588, 9.052], [6.233, 4.165, 5.621], [1.574, 5.803, 11.758], [6.339, 5.727, 5.951], [6.504, 0.295, 8.826], [4.99, 0.602, 9.399], [4.491, 7.339, 15.194], [2.498, 0.951, 5.936], [7.126, 8.416, 8.033], [6.422, 2.822, 6.489], [9.533, 4.225, 5.727], [9.366, 5.205, 12.003], [5.695, 6.927, 9.759], [1.808, 2.998, 14.852], [4.313, 9.898, 10.259], [5.906, 7.376, 8.263], [2.575, 0.314, 19.169], [1.917, 9.688, 16.102], [10.378, 7.613, 12.443], [9.566, 7.427, 23.037], [7.328, 6.364, 16.908], [2.562, 8.681, 21.453], [0.933, 1.134, 16.414], [2.566, 0.707, 21.647], [4.315, 10.094, 21.936], [6.065, 8.682, 21.455], [0.777, 1.41, 14.123], [0.818, 6.277, 23.46], [4.315, 3.47, 23.408], [9.565, 5.955, 21.651], [0.815, 8.717, 23.409], [6.064, 3.431, 21.451], [7.811, 3.469, 23.407], [7.815, 8.72, 23.412], [4.316, 1.03, 23.461], [7.419, 7.726, 18.298], [7.422, 1.882, 19.635], [3.434, 0.551, 16.967], [4.316, 4.842, 21.936], [0.815, 10.092, 21.939], [5.118, 6.709, 16.574], [4.864, 7.5, 19.302], [0.816, 3.469, 23.406], [7.814, 1.03, 23.466], [2.566, 3.432, 21.451], [4.366, 10.241, 19.814], [0.659, 10.622, 19.81], [4.316, 6.28, 23.464], [2.519, 6.008, 18.204], [9.564, 8.682, 21.455], [6.067, 0.706, 21.647], [3.576, 7.502, 17.914], [7.837, 9.712, 13.931], [6.064, 5.956, 21.648], [5.572, 2.048, 17.384], [7.815, 10.092, 21.941], [9.262, 10.348, 17.72], [2.567, 7.427, 23.035], [9.123, 0.948, 19.433], [2.193, 9.083, 18.097], [9.323, 8.326, 14.231], [9.564, 0.705, 21.652], [7.956, 9.832, 19.864], [6.066, 2.177, 23.035], [2.434, 2.211, 18.592], [9.565, 2.178, 23.036], [6.065, 7.427, 23.037], [7.814, 6.281, 23.461], [4.444, 4.311, 19.69], [6.1, 9.01, 19.31], [5.464, 0.511, 15.213], [0.816, 1.03, 23.462], [2.566, 2.179, 23.034], [0.731, 4.785, 19.857], [5.201, 3.714, 14.762], [2.516, 4.225, 19.073], [7.814, 4.843, 21.936], [0.962, 3.903, 17.485], [0.816, 4.843, 21.936], [3.477, 3.759, 16.641], [7.904, 4.62, 19.724], [10.706, 8.822, 15.51], [9.782, 4.304, 18.562], [2.568, 5.957, 21.644], [3.401, 4.337, 14.444], [4.311, 8.721, 23.406], [9.564, 3.431, 21.452], [6.351, 3.481, 19.324], [9.656, 1.16, 16.664], [3.196, 3.969, 12.455], [8.661, 0.758, 13.32], [9.627, 8.231, 18.934], [2.308, 10.64, 14.404], [6.071, 9.763, 14.119], [9.12, 5.723, 17.45], [6.452, 4.492, 17.382], [10.221, 10.089, 13.071], [1.991, 2.662, 16.765], [5.625, 8.159, 14.491], [8.201, 7.113, 15.246], [4.002, 1.513, 13.391], [5.249, 3.552, 16.507], [0.851, 9.185, 11.968], [3.316, 8.273, 15.869], [9.369, 2.391, 17.918], [5.71, 9.816, 17.522], [9.307, 1.297, 14.953]]}, "run_times": ["melt and quench of 2 cells with the learned potential PET-MAD, 64 runs (163 atoms): 2,264 to 5,360 s each on 4 vCPUs (AMD EPYC, Intel Xeon).", "r²SCAN relaxation, 128 runs (163 atoms): 98 to 851 s each on 16 vCPUs (AMD EPYC, Intel Xeon).", "HSE06 single point, 4 runs (163 atoms): 408 to 839 s each on 16 vCPUs (AMD EPYC, Intel Xeon)."]}